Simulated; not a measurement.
{"formula": "YVSb3", "space_group": "Pbcm", "property": "altermagnetism and spin splitting", "method": {"name": "r²SCAN", "program": "The DFT code and BoltzTraP2 26.3.1", "known_error": "Its classing of a given order agreed with a second analysis for all 137 antiferromagnets in our tests, and r²SCAN overstated the largest splitting by 40% in the one metal that we set against photoemission (Yang et al., arXiv:2405.12575)."}, "notes": ["In the calculated order, spins are opposed in all of the V–V pairs at 3.01 Å and in none at 4.10 Å. The real crystal's pattern can be another.", "The remaining notes are on the crystal's structure and ground state.", "r²SCAN can give a metal moments that are too large, or that the real one lacks, and can choose the wrong order."], "caution": "Some of these results are doubtful; see the notes after them.", "values": {"is_altermagnet": true, "largest_spin_moment_within_a_sphere_μB": 2.02, "wave_type": "d", "mean_splitting_in_the_top_1_eV_of_filled_states_eV": 0.06, "mean_splitting_in_the_bottom_1_eV_of_empty_states_eV": 0.086, "largest_splitting_in_those_filled_states_eV": 0.26, "largest_spin_polarisation_of_a_current_percent": 9, "is_clearly_below_other_sorts_of_order": false, "best_other_order_less_best_altermagnet_meV_per_magnetic_atom": 1.7}, "structure": {"cell": {"a": 12.857, "b": 6.279, "c": 6.024}, "sites": [["Y", "4d", 0.188, 0.0077, 0.25], ["V", "4c", 0.6027, 0.25, 0], ["Sb", "4c", 0.9967, 0.25, 0], ["Sb", "4d", 0.2734, 0.4835, 0.25], ["Sb", "4d", 0.4351, 0.1082, 0.25]], "relaxed_in": "r²SCAN", "starting_structure": "a calculated one from the Alexandria database"}, "ground_state": {"method": "r²SCAN", "program": "dft", "energy_above_hull_meV_per_atom": 36, "magnetic_order": "antiferromagnetic"}, "notes_on_the_results": {"notes": ["It is an altermagnet, of d-wave type. No translation or inversion takes one spin's atoms to the other's, but a twofold screw rotation does. So the two spins' bands are split, with a sign that changes across two surfaces through Γ. Of the orders that were searched, the best that isn't an altermagnet lies within 4 meV per V of it, which is too close to rank. That compares the best order of each sort on the structure and k-points of the search's rougher runs, and so leaves out what each gains by relaxing. The two oppose about the same shares of the near pairs of spins, so a list of orders by those shares may show them as one. An order that alternates from cell to cell is no altermagnet. For each of the 7 distinct ways to double the cell, the one that is most like this order was also run, with no atom moved from this order's own relaxed structure. The lowest of those, which alternates across the (100) planes, lies within 4 meV per V of it, which is too close to rank. The energy that is given for the best other order counts the lowest of the doubled cells too.", "The splittings leave out spin–orbit coupling, and are between each band and the same band of the other spin at its k-point. A mean splitting is over a mesh of 251 k-points that is skewed to keep off the planes where symmetry allows no splitting. The largest splitting found in the top 1 eV of the filled states is 0.26 eV, between −1.04 and −0.78 eV from the Fermi level, at a point near k = (0, 0.29, 0.25). Bands are paired in order of energy, which understates a splitting where they cross. By BoltzTraP2, at 300 K and with one relaxation time for both spins, a current is polarised by up to 9%, one way roughly along [0 3 2] and the other way roughly along [0 3 −2]. Here k is in the reciprocal axes of the conventional cell."]}, "run_times": {"this_property": ["r²SCAN single point with band energies (20 atoms, 180 k-points, bands at 125 k-points, spin-polarised): 99 s on 16 vCPUs (AMD EPYC).", "BoltzTraP2, band interpolation and Boltzmann transport for one spin (20 atoms, 10 bands, 143 irreducible k-points): 3 s on 16 vCPUs (AMD EPYC).", "r²SCAN single point, 8 runs (spin-polarised): from 40 s (20 atoms, 128 k-points) to 98 s (40 atoms, 64 k-points) on 16 vCPUs (AMD EPYC), summing to 9.8 min.", "Together these used 3.1 vCPU-hours."]}}